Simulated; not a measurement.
{"formula": "Mo6FeNi3N2", "space_group": "P2_1", "property": "Bader charges", "method": {"name": "r²SCAN, with Bader's analysis of the density", "program": "our DFT code", "known_error": "In our tests on over 100 crystals, our DFT code's and VASP's mean charges of an element differed by 0.01 e in the median, and by about 0.3 e at most, in perchlorates, where our DFT code's match a calculation with all the electrons."}, "notes": ["Sites are numbered by element in the order of the structure's list, and are given only where an element's atoms differ by 0.05 e or more.", "A Bader charge is not an oxidation state: in a salt it's usually smaller, and in an alloy it also counts how the atoms share the space.", "Our own script averages the atoms' charges, and gives any maximum of the density on a bond between two like atoms of a non-metal or metalloid to those atoms.", "Electrons between the atoms, as in an electride, count as an atom's unless the density has a maximum there.", "The remaining notes are on the crystal's structure and ground state.", "r²SCAN can give a metal moments that are too large, or that the real one lacks, and can choose the wrong order."], "structure": {"cell": {"a": 6.634, "b": 6.629, "c": 6.651, "beta": 89.99}, "sites": [["Mo", "2a", 0.0408, 0, 0.4464], ["Mo", "2a", 0.1252, 0.6672, 0.1992], ["Mo", "2a", 0.1991, 0.4141, 0.8796], ["Mo", "2a", 0.2999, 0.3209, 0.3774], ["Mo", "2a", 0.3702, 0.0664, 0.707], ["Mo", "2a", 0.4498, 0.7447, 0.9545], ["Fe", "2a", 0.3234, 0.6906, 0.5707], ["Ni", "2a", 0.0647, 0.8034, 0.815], ["Ni", "2a", 0.1817, 0.0504, 0.0681], ["Ni", "2a", 0.4321, 0.9355, 0.3171], ["N", "2a", 0.1245, 0.2435, 0.6265], ["N", "2a", 0.3755, 0.4919, 0.1256]], "relaxed_in": "r²SCAN", "starting_structure": "a calculated one from the Materials Project"}, "values": {"mean_charges_e": {"Mo": 0.74, "Fe": 0.05, "Ni": -0.47, "N": -1.54}, "charges_of_unlike_sites_e": {"Ni1": -0.47, "Ni2": -0.43, "Ni3": -0.51}, "mean_basin_volumes_Å3": {"Mo": 13.4, "Fe": 11.8, "Ni": 12.5, "N": 8.3}}, "ground_state": {"method": "r²SCAN", "program": "our DFT code", "energy_above_hull_meV_per_atom": 20, "magnetic_order": "ferromagnetic"}, "run_times": {"this_property": ["Our DFT code, r²SCAN single point with Bader charges (24 atoms, 320 k-points, spin-polarised): 11 min on 16 vCPUs (Intel Xeon)."]}}